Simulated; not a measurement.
{"material": "amorphous La₀.₆Ba₀.₄O₁.₃ on Ge", "family": "amorphous insulators on silicon, germanium and other cubic channels", "design": {"channel": "Ge", "host": "La", "guest": "Ba", "share": 0.4, "nitrogen": 0}, "what": "one cell of amorphous La₀.₆Ba₀.₄O₁.₃", "formula": "Ba16La24O52", "method": "Quenched from the melt with the learned potential PET-MAD, which also gave the vibrations, and relaxed with its cell in r²SCAN (our DFT code). The gap with vibrations is from one snapshot, so its difference from the gap at rest is noisy. A gap is at Γ. It passes over one filled level for every 20 anions, and up to as many empty ones that are spread over fewer than ten atoms. The optical permittivity is from r²SCAN in VASP.", "check_against_measurements": {"summary": "This method failed its check, against internal photoemission from one group on 12 channels and photoemission from seven groups on silicon. Between channels, a change in the insulator's conduction edge over the channel's valence edge was 0.68 eV off (root mean square), where 0.5 was allowed and predicting no change gives 0.70. A change of insulator was 0.69 eV off for electrons, against 0.64, and 0.87 for holes, against 0.92. Without silica, both were about twice as far off as predicting no change. Against internal photoemission, the conduction edges of insulators other than silica lay 0.5 eV too low on silicon, on average, and 0.5 eV too high on germanium. Barriers for holes were 0.7 eV too high on average, and Al₂O₃'s and HfO₂'s on silicon 0.9 to 2.3 eV too high. Nine of the alloy channels weren't compared, SiGe among them. The channel's gap, which the barrier for electrons subtracts, is unchecked, as are the density, the permittivity and the bonds.", "properties": {}}, "caveats": ["By our own rule, a cell is partly crystallised if its cations' strongest Bragg peak is over half a perfect crystal's. Glassy ones have 0.15 to 0.4 of it, and some lie between.", "The hybrid's gaps of these glasses can miss those of real films by about 2 eV either way. Silica's is 9.9 eV against a measured 8.9 (Afanas'ev and Stesmans, 2000)."], "quench_ps": 13.8, "partly_crystallised": false, "density_g_cm3": 5.31, "optical_permittivity_zz": 3.73, "gap_ev": {"r2scan": 2.963, "hse06": 3.882, "dielectric_dependent_pbe0": 4.756, "dielectric_dependent_pbe0_with_vibrations": 4.643}, "cations": {"Ba": {"anions_around": 5.375, "median_bond_angstrom": 2.719}, "La": {"anions_around": 5.417, "median_bond_angstrom": 2.412}}, "largest_force_left_ev_angstrom": 0.058, "structure_from_learned_potential": {"lattice_angstrom": [[12.605, 0.0, 0.0], [0.0, 12.605, 0.0], [0.0, 0.0, 12.605]], "sites_fractional": [["Ba", 0.8373, 0.7787, 0.3308], ["O", 0.9423, 0.47, 0.425], ["O", 0.9382, 0.2137, 0.8956], ["Ba", 0.3013, 0.4557, 0.5613], ["La", 0.3422, 0.6608, 0.3302], ["O", 0.675, 0.1901, 0.1601], ["Ba", 0.3843, 0.3911, 0.2872], ["O", 0.4084, 0.2096, 0.2028], ["O", 0.6745, 0.6007, 0.6444], ["O", 0.9047, 0.0305, 0.7069], ["La", 0.7114, 0.8755, 0.9964], ["Ba", 0.0257, 0.0323, 0.5429], ["La", 0.2604, 0.1964, 0.094], ["O", 0.2507, 0.555, 0.8956], ["La", 0.3321, 0.9791, 0.9161], ["La", 0.5471, 0.5559, 0.0646], ["O", 0.3999, 0.1364, 0.9828], ["La", 0.8095, 0.0929, 0.8478], ["Ba", 0.4945, 0.8179, 0.1528], ["O", 0.7305, 0.4946, 0.9374], ["O", 0.8715, 0.9579, 0.9597], ["La", 0.6881, 0.3372, 0.0569], ["O", 0.7411, 0.9943, 0.4514], ["O", 0.3954, 0.6166, 0.1459], ["O", 0.154, 0.035, 0.9135], ["O", 0.1381, 0.8641, 0.6405], ["O", 0.9929, 0.9153, 0.3016], ["Ba", 0.5295, 0.2146, 0.8353], ["La", 0.0759, 0.5556, 0.8149], ["La", 0.791, 0.4755, 0.3005], ["La", 0.7049, 0.6397, 0.8138], ["La", 0.0988, 0.201, 0.8142], ["O", 0.1101, 0.5298, 0.6296], ["O", 0.7165, 0.2569, 0.8886], ["La", 0.5764, 0.6546, 0.4954], ["O", 0.0303, 0.3685, 0.7617], ["O", 0.5781, 0.8357, 0.5786], ["Ba", 0.0984, 0.6899, 0.5194], ["Ba", 0.8088, 0.0753, 0.2637], ["La", 0.2976, 0.905, 0.5712], ["O", 0.8999, 0.7347, 0.5221], ["O", 0.6786, 0.9371, 0.1673], ["O", 0.3772, 0.3294, 0.7366], ["Ba", 0.7606, 0.1797, 0.5618], ["O", 0.9368, 0.2047, 0.4708], ["O", 0.3255, 0.2719, 0.4394], ["O", 0.4358, 0.0289, 0.4992], ["O", 0.1813, 0.3343, 0.1994], ["O", 0.8798, 0.617, 0.2201], ["La", 0.3349, 0.4003, 0.8956], ["La", 0.3495, 0.1058, 0.35], ["La", 0.1656, 0.8905, 0.2978], ["O", 0.839, 0.3666, 0.6376], ["O", 0.0799, 0.7167, 0.9283], ["O", 0.4671, 0.9905, 0.2608], ["O", 0.1789, 0.7168, 0.2173], ["O", 0.6258, 0.4673, 0.1926], ["Ba", 0.7933, 0.8724, 0.6164], ["La", 0.5363, 0.0877, 0.1196], ["La", 0.8544, 0.3843, 0.8234], ["La", 0.2294, 0.6876, 0.0362], ["La", 0.8432, 0.5635, 0.572], ["O", 0.8731, 0.5913, 0.7646], ["O", 0.2079, 0.0149, 0.4459], ["O", 0.5031, 0.3954, 0.9828], ["O", 0.3288, 0.8353, 0.0252], ["O", 0.1968, 0.2902, 0.9437], ["O", 0.8433, 0.4168, 0.1311], ["O", 0.9729, 0.4861, 0.9518], ["O", 0.5563, 0.9699, 0.9431], ["O", 0.1247, 0.1985, 0.6294], ["Ba", 0.0882, 0.1999, 0.3287], ["Ba", 0.0377, 0.8793, 0.8185], ["Ba", 0.0273, 0.9981, 0.0815], ["La", 0.8577, 0.5859, 0.0413], ["O", 0.3782, 0.9813, 0.7376], ["O", 0.2629, 0.7905, 0.433], ["O", 0.2236, 0.5382, 0.3904], ["O", 0.6721, 0.6961, 0.0214], ["O", 0.7325, 0.5994, 0.4174], ["O", 0.9741, 0.1562, 0.1772], ["Ba", 0.0805, 0.5222, 0.2677], ["Ba", 0.3265, 0.1765, 0.6176], ["O", 0.655, 0.0833, 0.7216], ["Ba", 0.01, 0.3198, 0.064], ["La", 0.0138, 0.3504, 0.5743], ["La", 0.5686, 0.9334, 0.4153], ["La", 0.5596, 0.9333, 0.7402], ["O", 0.208, 0.0559, 0.2097], ["O", 0.4396, 0.547, 0.4508], ["O", 0.5191, 0.7631, 0.349], ["O", 0.7042, 0.8257, 0.804]]}, "structure_after_r2scan": {"lattice_angstrom": [[12.787, -0.278, -0.246], [-0.278, 12.668, -0.328], [-0.246, -0.328, 12.304]], "sites_fractional": [["Ba", 0.8266, 0.8048, 0.325], ["O", 0.9391, 0.4941, 0.4453], ["O", 0.9192, 0.2197, 0.8941], ["Ba", 0.3021, 0.4562, 0.555], ["La", 0.3374, 0.6672, 0.3301], ["O", 0.6745, 0.1827, 0.149], ["Ba", 0.3677, 0.3891, 0.2724], ["O", 0.4046, 0.2029, 0.1899], ["O", 0.6694, 0.5921, 0.6448], ["O", 0.898, 0.0534, 0.7044], ["La", 0.7303, 0.8645, 0.0058], ["Ba", 0.019, 0.0326, 0.5341], ["La", 0.2503, 0.1778, 0.0711], ["O", 0.26, 0.5484, 0.8901], ["La", 0.2841, 0.9641, 0.8762], ["La", 0.5476, 0.5519, 0.0849], ["O", 0.3875, 0.113, 0.9605], ["La", 0.7928, 0.0866, 0.8608], ["Ba", 0.5072, 0.8184, 0.1457], ["O", 0.7216, 0.483, 0.9472], ["O", 0.8803, 0.943, 0.9448], ["La", 0.6835, 0.336, 0.06], ["O", 0.7449, 0.9815, 0.4557], ["O", 0.395, 0.6243, 0.1447], ["O", 0.1414, 0.0554, 0.9422], ["O", 0.1732, 0.9527, 0.6968], ["O", 0.9966, 0.9206, 0.324], ["Ba", 0.5158, 0.1871, 0.8116], ["La", 0.0842, 0.5489, 0.8209], ["La", 0.8049, 0.5009, 0.3064], ["La", 0.6856, 0.622, 0.8263], ["La", 0.0704, 0.1886, 0.8044], ["O", 0.1159, 0.5202, 0.6314], ["O", 0.6987, 0.2491, 0.8788], ["La", 0.5793, 0.6554, 0.4915], ["O", 0.0104, 0.3708, 0.7682], ["O", 0.5692, 0.8282, 0.5832], ["Ba", 0.0866, 0.6551, 0.4995], ["Ba", 0.8122, 0.0948, 0.2711], ["La", 0.3016, 0.9212, 0.5733], ["O", 0.933, 0.7443, 0.6098], ["O", 0.7204, 0.9049, 0.1878], ["O", 0.3825, 0.332, 0.7286], ["Ba", 0.7651, 0.1618, 0.5729], ["O", 0.9266, 0.1995, 0.4563], ["O", 0.3136, 0.2717, 0.4288], ["O", 0.4339, 0.0337, 0.4953], ["O", 0.186, 0.3236, 0.185], ["O", 0.891, 0.6345, 0.2203], ["La", 0.3361, 0.3916, 0.8935], ["La", 0.3559, 0.1046, 0.3387], ["La", 0.1623, 0.8901, 0.3034], ["O", 0.8251, 0.3692, 0.6311], ["O", 0.1223, 0.7366, 0.8899], ["O", 0.4848, 0.9953, 0.2551], ["O", 0.1886, 0.7237, 0.2015], ["O", 0.6396, 0.4698, 0.2091], ["Ba", 0.7803, 0.8718, 0.6284], ["La", 0.5245, 0.0899, 0.1015], ["La", 0.835, 0.3746, 0.8157], ["La", 0.2511, 0.6968, 0.0174], ["La", 0.8419, 0.5774, 0.5957], ["O", 0.863, 0.5756, 0.8034], ["O", 0.2101, 0.0217, 0.4496], ["O", 0.4963, 0.3917, 0.0006], ["O", 0.3592, 0.839, 0.9869], ["O", 0.1929, 0.2821, 0.9221], ["O", 0.8512, 0.4187, 0.1312], ["O", 0.0251, 0.5215, 0.0045], ["O", 0.6145, 0.9876, 0.949], ["O", 0.1103, 0.2131, 0.6199], ["Ba", 0.1026, 0.205, 0.3316], ["Ba", 0.0117, 0.8587, 0.7912], ["Ba", 0.0236, 0.9844, 0.0885], ["La", 0.8665, 0.5763, 0.0378], ["O", 0.3996, 0.9938, 0.7386], ["O", 0.2448, 0.7885, 0.4435], ["O", 0.2162, 0.5376, 0.3756], ["O", 0.6521, 0.6905, 0.0174], ["O", 0.7495, 0.6354, 0.4312], ["O", 0.977, 0.1506, 0.1749], ["Ba", 0.0869, 0.5392, 0.2209], ["Ba", 0.3011, 0.1808, 0.611], ["O", 0.6577, 0.0485, 0.7178], ["Ba", 0.0095, 0.3128, 0.0625], ["La", 0.999, 0.3545, 0.5728], ["La", 0.5655, 0.9351, 0.4248], ["La", 0.5564, 0.9108, 0.7646], ["O", 0.2098, 0.0496, 0.2109], ["O", 0.434, 0.5537, 0.4446], ["O", 0.5115, 0.7661, 0.348], ["O", 0.7002, 0.8029, 0.8118]]}, "run_times": ["r²SCAN and HSE06 on the channel's crystal in our DFT code (8 atoms): 44 s on 16 vCPUs (Intel Xeon).", "melt, quench and vibrations of the glass with PET-MAD, 6 runs (92 atoms): 1,150 to 1,596 s each on 4 vCPUs (AMD EPYC).", "r²SCAN relaxation of the glass in our DFT code, 6 runs (92 atoms): 134 to 683 s each on 16 vCPUs (AMD EPYC, Intel Xeon).", "levels of the glass in our DFT code, once with HSE06 and twice with dielectric-dependent PBE0, 6 runs (92 atoms): 277 to 799 s each on 16 vCPUs (AMD EPYC, Intel Xeon).", "melt and quench of the insulator on the channel with PET-MAD, 10 runs (212 atoms): 581 to 972 s each on 16 vCPUs (AMD EPYC, Intel Xeon).", "r²SCAN relaxation of the stack in our DFT code, 10 runs (212 atoms): 430 to 1,170 s each on 16 vCPUs (AMD EPYC, Intel Xeon)."]}